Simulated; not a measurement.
{"formula": "Ba2FeGe2O7", "space_group": "P-42_1m", "property": "electric field gradients and quadrupole couplings", "method": {"name": "r²SCAN+U (U = 2.5 eV on Fe)", "program": "dft", "known_error": "In our tests on 74 crystals, none a known magnet or with a U, 83 quadrupole couplings lay typically 10% from the measured ones, but small ones can be far off, and in four salts with nearly degenerate d orbitals Fe's Mössbauer splittings were mostly 1.6 to 3 times too large."}, "notes": ["The gradients are for atoms at rest. Vzz is the tensor's principal value of largest size. A coupling is the size of eQVzz/h, for the isotope's tabulated quadrupole moment Q (Stone, IAEA, INDC(NDS)-0833, 2021). A site's number counts its element's sites in the structure's order.", "The gradients are those of the magnetic state, whose order, uneven filling of the orbitals or slight distortion can give a site a gradient or an asymmetry that the structure's symmetry forbids. Where it makes a site's atoms differ, the largest is given. An NQR line leaves out the hyperfine field of that order, which would split it.", "The remaining notes are on the crystal's structure and ground state.", "In our tests on oxides, the gap in r²SCAN with a U missed measured ones by 0.5 eV on average, and was about as often too wide as too narrow.", "r²SCAN+U can choose the wrong magnetic order, or give one to a crystal that really has none."], "caution": "The crystal's structure or ground state is in some doubt; see the notes after the results.", "structure": {"cell": {"a": 8.516, "c": 5.493}, "sites": [["Ba", "4e", 0.1662, 0.6662, 0.4921], ["Fe", "2a", 0, 0, 0], ["Ge", "4e", 0.3615, 0.8615, 0.0351], ["O", "2c", 0, 0.5, 0.8419], ["O", "4e", 0.3642, 0.8642, 0.7209], ["O", "8f", 0.0793, 0.1879, 0.8187]], "relaxed_in": "r²SCAN+U (U = 2.5 eV on Fe)", "starting_structure": "a calculated one from the Materials Project"}, "values": {"sites": {"Ba": {"Vzz_1e21_V_per_m2": -11.2, "asymmetry": 0.23, "isotope": "137Ba", "quadrupole_coupling_size_MHz": 63.7, "highest_NQR_line_MHz": 32.1}, "Fe": {"Vzz_1e21_V_per_m2": -14.6, "asymmetry": 0.0}, "Ge": {"Vzz_1e21_V_per_m2": 8.91, "asymmetry": 0.65, "isotope": "73Ge", "quadrupole_coupling_size_MHz": 42.2, "highest_NQR_line_MHz": 6.79}, "O1": {"Vzz_1e21_V_per_m2": 9.43, "asymmetry": 0.49, "Vzz_axis": "at right angles to c", "isotope": "17O", "quadrupole_coupling_size_MHz": 5.83, "highest_NQR_line_MHz": 1.68}, "O2": {"Vzz_1e21_V_per_m2": 9.6, "asymmetry": 0.04, "Vzz_axis": "along c (towards a neighbouring Ge)", "isotope": "17O", "quadrupole_coupling_size_MHz": 5.94, "highest_NQR_line_MHz": 1.78}, "O3": {"Vzz_1e21_V_per_m2": 8.35, "asymmetry": 0.26, "Vzz_axis": "towards a neighbouring Ge", "isotope": "17O", "quadrupole_coupling_size_MHz": 5.17, "highest_NQR_line_MHz": 1.53}}}, "ground_state": {"method": "r²SCAN+U", "program": "dft", "energy_above_hull_meV_per_atom": 0, "magnetic_order": "antiferromagnetic"}, "notes_on_the_results": {"notes": ["By Löwdin's projections, O1's p orbital along the axis of Vzz holds 1.53 electrons, and the two across it 1.77 each on average; O2's p orbital along the axis of Vzz holds 1.52 electrons, and the two across it 1.76 each on average; O3's p orbital along the axis of Vzz holds 1.57 electrons, and the two across it 1.77 each on average. These counts move charge from anions to cations, so they compare only between sites with like neighbours, and to about 0.03 electron. In our tests such counts followed large changes of a gradient, but not always those of about 10%.", "The remaining notes are on the crystal's structure and ground state.", "The lowest calculated mixture of competing phases rests on the fitted energy of Fe, with which that metal's compounds are usually off by 0.1 eV for each of its atoms, and seldom by over 0.3. Alloys and other metal-rich compounds of Fe are left out in r²SCAN+U, and one of them might lower the mixture.", "The electrons with a U may settle in several states, and this is the lowest that a search found in this cell."]}, "run_times": {"this_property": ["r²SCAN+U single point with electric field gradients (24 atoms, 90 k-points, spin-polarised): 33 s on 16 vCPUs (AMD EPYC).", "r²SCAN+U single point (24 atoms, 90 k-points, spin-polarised): 52 s on 16 vCPUs (AMD EPYC).", "Together these used 23 vCPU-minutes."]}}